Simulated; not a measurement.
{"formula": "SrYCuSe3", "space_group": "P2_1/m", "property": "relaxed structure and formation energy", "method": {"name": "r²SCAN+rVV10", "program": "dft"}, "notes": ["A learned potential took the relaxation's first steps, and DFT finished it. No distortion of lower symmetry was looked for, except any that an order of spins or orbitals brings, so the crystal may be unstable against one.", "The hull is built from a list of measured and predicted phases of these elements, in the same method. Most of those were relaxed by a learned potential and then loosely by DFT, which in a few left the potential's cell as it was.", "In our tests the cohesive energies of 22 transition metals missed by 0.4 eV per atom on average, and a compound carries its elements' errors in proportion.", "A label such as Se1 counts that element's sites, in the structure's order.", "The formation energy is relative to fcc Sr (ferromagnetic in r²SCAN+rVV10, unlike the real metal; the moments lower that metal by about 8 meV per Sr atom), hcp Y (ferromagnetic in r²SCAN+rVV10, unlike the real metal; the moments lower that metal by about 40 meV per Y atom), fcc Cu and trigonal Se.", "r²SCAN+rVV10 puts Cu's and Ag's filled d levels too high, so such a compound's gap is typically 0.6 to 1.1 eV too narrow, and can close."], "structure": {"cell": {"a": 8.497, "b": 4.057, "c": 8.975, "beta": 103.84}, "sites": [["Sr", "2e", 0.1886, 0.25, 0.2405], ["Y", "2e", 0.6744, 0.25, 0.1663], ["Cu", "2e", 0.079, 0.25, 0.5825], ["Se", "2e", 0.1005, 0.25, 0.8632], ["Se", "2e", 0.5624, 0.25, 0.8342], ["Se", "2e", 0.7781, 0.25, 0.4865]], "relaxed_in": "r²SCAN+rVV10", "before_relaxation": {"source": "a calculated one from the Alexandria database", "space_group": "P2_1/m", "cell": {"a": 8.576, "b": 4.093, "c": 9.087, "beta": 103.89}, "sites": [["Sr", "2e", 0.1885, 0.25, 0.2412], ["Y", "2e", 0.6746, 0.25, 0.1667], ["Cu", "2e", 0.0798, 0.25, 0.5836], ["Se", "2e", 0.1007, 0.25, 0.8633], ["Se", "2e", 0.5628, 0.25, 0.8357], ["Se", "2e", 0.7775, 0.25, 0.4862]]}}, "values": {"formation_energy_eV_per_atom": -1.788, "energy_above_hull_meV_per_atom": 21, "cohesive_energy_eV_per_atom": 4.88, "band_gap_eV": 0.85, "gap_is_direct": true, "least_direct_gap_eV": 0.85, "density_g_per_cm3": 5.27, "volume_Å3_per_atom": 25.03, "magnetic_order": "none", "dimensions_of_bonding": 3, "is_polar": false, "nearest_neighbours_Å": {"Cu–Se": 2.48, "Y–Se": 2.8, "Sr–Se": 3.12}, "neighbours": {"Sr": "7 Se at 3.12 to 3.29 Å", "Y": "6 Se at 2.80 to 2.90 Å [YSe₆ octahedron, angles 87 to 93°]", "Cu": "4 Se (1 at 2.48, 1 at 2.49 and 2 at 2.52 Å) and 2 Cu at 2.68 Å [CuSe₄ tetrahedron, angles 100 to 115°]", "Se1": "1 Cu at 2.48 Å, 2 Y at 2.84 Å and 3 Sr (2 at 3.15 and 1 at 3.29 Å)", "Se2": "3 Y (2 at 2.86 and 1 at 2.90 Å) and 2 Sr at 3.12 Å", "Se3": "3 Cu (1 at 2.49 and 2 at 2.52 Å), 1 Y at 2.80 Å and 2 Sr at 3.14 Å"}, "shortest_distances_of_other_pairs_Å": {"Y–Cu": 3.37, "Sr–Cu": 3.41}, "lowest_mixture_of_other_formulas": [{"formula": "SrY2Se4", "space_group": "Pnma", "share_of_atoms": 0.583, "formation_energy_eV_per_atom": -2.282, "structure_is_from": "the Materials Project"}, {"formula": "Cu3Se2", "space_group": "P-42_1m", "share_of_atoms": 0.208, "formation_energy_eV_per_atom": -0.182, "structure_is_from": "the Materials Project"}, {"formula": "SrSe", "space_group": "Fm-3m", "share_of_atoms": 0.167, "formation_energy_eV_per_atom": -2.388, "structure_is_from": "the Materials Project"}, {"formula": "Cu", "share_of_atoms": 0.042}], "energy_above_that_mixture_meV_per_atom": -21}, "notes_on_the_results": {"notes": ["Through its 7 Se, Sr shares faces with 2 Sr, edges with 2 Sr, 4 Y and 3 Cu, and corners with 6 Y and 3 Cu. Through its 6 Se, Y shares edges with 4 Sr, 4 Y and 2 Cu, and corners with 6 Sr and 1 Cu. Through its 4 Se, Cu shares edges with 3 Sr, 2 Y and 2 Cu, and corners with 3 Sr, 1 Y and 2 Cu (Cu–Se–Cu 107°).", "The crystal lies 21 meV per atom above another structure of this formula, one built by analogy with a form of SrGdCuSe₃, in space group Pnma. That structure has a formation energy of −1.809 eV per atom and 24.1 Å³ per atom, and is listed with 24 atoms in its primitive cell. On its own mesh of k-points, that structure's gap is 1.3 eV in r²SCAN+rVV10.", "No moments survive from a start with parallel spins.", "The band gap is direct, at Γ."], "on_the_method": {"known_error": "On compounds with a large volume per atom in our tests, it missed measured formation enthalpies by 0.06 eV per atom and volumes by 1.7% on average. Its competing phases and elements may have used any of our builds. Put on one zero, their energies agreed within 0.13 meV per atom in nine of ten, but about one magnetic run in fifty ended in another state."}}, "run_times": {"relaxation_and_ground_state": ["The learned potential PET-MAD, first guess at the structure, which DFT may not use (12 atoms): 18 s on 4 vCPUs (AMD EPYC).", "r²SCAN+rVV10 single point (12 atoms, 36 k-points, spin-polarised): 38 s on 4 vCPUs (Intel Xeon).", "r²SCAN+rVV10 single point, 2 runs (12 atoms): 7 s (144 k-points) and 11 s (192 k-points) on 16 vCPUs.", "r²SCAN+rVV10 relaxation (12 atoms, 72 k-points, 6 steps): 22 s on 16 vCPUs (Intel Xeon).", "r²SCAN+rVV10 single point with band energies, 2 runs (12 atoms, 72 k-points): 8 s (bands at 23 k-points) and 14 s (bands at 146 k-points) on 16 vCPUs (AMD EPYC).", "Together these used 20 vCPU-minutes."]}}